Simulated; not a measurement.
{"formula": "RbBa(CO3)F", "space_group": "P-6m2", "property": "band gap", "method": {"name": "HSE06, without phonons or spin–orbit coupling, but for the values that name the coupling", "program": "dft", "known_error": "In our tests on crystals other than halides to which it gave 4 to 6 eV, HSE06 missed 14 measured band gaps by 0.4 eV on average, nearly always too narrow, and 28 edges of absorption by as much, either way."}, "structure": {"cell": {"a": 5.526, "c": 5.052}, "sites": [["Rb", "1a", 0, 0, 0], ["Ba", "1d", "1/3", "2/3", 0.5], ["C", "1f", "2/3", "1/3", 0.5], ["O", "3k", 0.8017, 0.1983, 0.5], ["F", "1c", "1/3", "2/3", 0]], "relaxed_in": "r²SCAN", "starting_structure": "a calculated one from the Alexandria database"}, "values": {"band_gap_eV": 5.72, "gap_type": "direct", "valence_top_at": "Γ", "conduction_bottom_at": "Γ", "least_direct_gap_eV": 5.72, "band_gap_with_spin_orbit_eV": 5.72}, "ground_state": {"method": "r²SCAN", "program": "dft", "energy_above_hull_meV_per_atom": 22, "band_gap_eV": 4.57, "magnetic_order": "none"}, "notes_on_the_results": {"notes": ["The valence bands are as high at A, to within 0.01 eV.", "Spin–orbit coupling doesn't change the gap in r²SCAN on this structure, and so is taken not to change HSE06's."]}, "run_times": {"this_property": ["HSE06 single point with band energies (7 atoms, 4×4×4 k-mesh, bands at 2 k-points): 9 s on 16 vCPUs (Intel Xeon).", "r²SCAN+SOC single point with band energies (7 atoms, 80 k-points, with a search for the band edges over many further k-points): 9 s on 16 vCPUs (Intel Xeon).", "Together these used 4.8 vCPU-minutes.", "Of these, the runs added for a study of the band edges with spin–orbit coupling (methods run: r²SCAN+SOC) used 2.4 vCPU-minutes.", "A calculation may also rest on runs that weren't added for it."]}}